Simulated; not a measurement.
{"formula": "V2O3", "space_group": "P-1", "property": "a calculation that gave no result", "of": {"calculation": "magnetocrystalline anisotropy", "settings": {"functional": "r2SCAN", "self-consistent": false}}, "method": {"name": "magnetocrystalline anisotropy, for the crystal as relaxed in r²SCAN+U (U = 1 eV on V)", "program": "dft"}, "notes": ["The remaining notes are on the crystal's structure and ground state.", "In our tests on oxides, the gap in r²SCAN with a U missed measured ones by 0.5 eV on average, and was about as often too wide as too narrow.", "r²SCAN+U can choose the wrong magnetic order, or give one to a crystal that really has none.", "With a U, an order of the d orbitals can distort a crystal far more than it really does."], "caution": "The crystal's structure or ground state is in some doubt; see the notes after the results.", "structure": {"cell": {"a": 5.074, "b": 5.084, "c": 5.579, "alpha": 90.75, "beta": 116.88, "gamma": 119.15}, "sites": [["V", "1a", 0, 0, 0], ["V", "1g", 0, 0.5, 0.5], ["V", "2i", 0.3848, 0.1937, 0.5726], ["O", "2i", 0.1048, 0.8895, 0.7237], ["O", "2i", 0.1737, 0.7894, 0.275], ["O", "2i", 0.4922, 0.6044, 0.7204]], "relaxed_in": "r²SCAN+U (U = 1 eV on V)", "starting_structure": "a calculated one from the Alexandria database"}, "ground_state": {"method": "r²SCAN+U", "program": "dft", "energy_above_hull_meV_per_atom": 62, "magnetic_order": "antiferromagnetic"}, "notes_on_the_results": {"notes": ["The anisotropy is not settled, since the spins' response to spin–orbit coupling comes out unstable. An unstable response may be the method's fault, or the calculated collinear order may be no minimum.", "The remaining notes are on the crystal's structure and ground state.", "The crystal's relaxation began in space group R-3 with 10 atoms in the primitive cell, and didn't keep that symmetry.", "The crystal lies 62 meV per atom above another structure of this formula, a measured one (COD 1532125) in space group C2/c.", "Against the structure on which the magnetic orders were first compared, the lowest one's relaxation strains the crystal by up to 1.1% and shifts atoms by up to 0.05 Å."]}, "run_times": {"this_calculation": ["r²SCAN single point with force-theorem magnetic anisotropy, stopped by an error, 3 runs (20 atoms, 72 k-points, spin-polarised): 67 s to 2.2 min each on 16 vCPUs, summing to 5.0 min."]}}